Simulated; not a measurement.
{"formula": "Ba2CeReO6", "space_group": "C2/m", "property": "a calculation that gave no result", "of": {"calculation": "magnetocrystalline anisotropy", "settings": {"functional": "r2SCAN", "self-consistent": false}}, "method": {"name": "magnetocrystalline anisotropy, for the crystal as relaxed in r²SCAN+U (U = 1 eV on Ce)", "program": "dft"}, "notes": ["The remaining notes are on the crystal's structure and ground state.", "The ground state's two gaps alone don't show whether spin–orbit coupling has inverted the bands.", "The magnetic orders were compared without spin–orbit coupling, which is strong on Re, and can change which is lowest.", "r²SCAN+U can choose the wrong magnetic order, or give one to a crystal that really has none."], "caution": "The crystal's structure or ground state is in some doubt; see the notes after the results.", "structure": {"cell": {"a": 10.404, "b": 5.998, "c": 6.019, "beta": 125.4}, "sites": [["Ba", "4i", 0.2495, 0, 0.7501], ["Ce", "2a", 0, 0, 0], ["Re", "2d", 0, 0.5, 0.5], ["O", "4i", 0.2646, 0, 0.2952], ["O", "8j", 0.0156, 0.2641, 0.7508]], "relaxed_in": "r²SCAN+U (U = 1 eV on Ce)", "starting_structure": "a calculated one, made by putting other elements into a structure from the Materials Project or the Crystallography Open Database and relaxing it with the learned potential PET-OMat"}, "ground_state": {"method": "r²SCAN+U", "program": "dft", "energy_above_hull_meV_per_atom": 10, "magnetic_order": "antiferromagnetic"}, "notes_on_the_results": {"notes": ["The anisotropy is not settled, since second variation couldn't be solved, and self-consistent runs alone aren't made for an order of so low a symmetry. The finest k-mesh has 60 points, with a smearing of 0.05 eV.", "The remaining notes are on the crystal's structure and ground state.", "The crystal has moments on Re, which has no U, and in our tests on such compounds the gap in r²SCAN+U was typically a third of HSE06's."]}, "run_times": {"this_calculation": ["r²SCAN single point with force-theorem magnetic anisotropy, stopped by an error (20 atoms, 60 k-points, spin-polarised): 75 s on 16 vCPUs (Intel Xeon).", "r²SCAN single point (20 atoms, 60 k-points, spin-polarised): 48 s on 16 vCPUs (Intel Xeon).", "pymatgen, Ewald sums of magnetic dipoles: 1 s on 4 vCPUs (AMD EPYC).", "Together these used 33 vCPU-minutes."]}}